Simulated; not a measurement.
{"formula": "Zr3Ti2Ga3", "space_group": "P6_3/mcm", "property": "relaxed structure and formation energy", "method": {"name": "r²SCAN", "program": "dft", "known_error": "On alloys and other crystals with few anions or none in our tests, it missed measured formation enthalpies by 0.05 eV per atom and volumes by 1.5% on average. Its competing phases and elements may have used one too. Put on one zero, their energies agreed within 0.13 meV per atom in nine of ten, but about one magnetic run in fifty ended in another state."}, "notes": ["A learned potential took the relaxation's first steps, and DFT finished it. No distortion of lower symmetry was looked for, except any that an order of spins or orbitals brings, so the crystal may be unstable against one.", "The hull is built from a list of measured and predicted phases of these elements, in the same method. Most of those were relaxed by a learned potential and then loosely by DFT, which in a few left the potential's cell as it was.", "In our tests the cohesive energies of 22 transition metals missed by 0.4 eV per atom on average, and a compound carries its elements' errors in proportion.", "The states at the Fermi level are averaged over about 0.1 eV.", "The formation energy is relative to ω-Zr (lower in r²SCAN than its usual form), ω-Ti (lower in r²SCAN than its usual form) and α-Ga.", "Our list of phases has no other structure of this formula, so none was compared.", "r²SCAN can give a metal moments that are too large, or that the real one lacks, and can choose the wrong order."], "caution": "Some of these results are doubtful; see the notes after them.", "structure": {"cell": {"a": 7.928, "c": 5.491}, "sites": [["Zr", "6g", 0.2443, 0, 0.25], ["Ti", "4d", "1/3", "2/3", 0], ["Ga", "6g", 0.5999, 0, 0.25]], "relaxed_in": "r²SCAN", "before_relaxation": {"source": "a measured one from the Crystallography Open Database", "space_group": "P6_3/mcm", "cell": {"a": 7.954, "c": 5.532}, "sites": [["Zr", "6g", 0.239, 0, 0.25], ["Ti", "4d", "1/3", "2/3", 0], ["Ga", "6g", 0.61, 0, 0.25]]}}, "values": {"formation_energy_eV_per_atom": -0.591, "energy_above_hull_meV_per_atom": 0, "cohesive_energy_eV_per_atom": 4.96, "band_gap_eV": 0.0, "states_at_fermi_level_per_eV_per_atom": 0.62, "unenhanced_sommerfeld_coefficient_mJ_per_K2_per_mol_of_atoms": 1.47, "density_g_per_cm3": 6.43, "volume_Å3_per_atom": 18.68, "magnetic_order": "ferromagnetic", "kind_of_order_is_decided_in_this_method": false, "net_moment_μB_per_formula_unit": 1.79, "dimensions_of_bonding": 3, "is_polar": false, "nearest_neighbours_Å": {"Ti–Ti": 2.75, "Zr–Ga": 2.77}, "neighbours": {"Zr": "5 Ga (2 at 2.77, 1 at 2.82 and 2 at 3.01 Å), 4 Ti at 3.35 Å and 6 Zr at 3.36 Å", "Ti": "2 Ti at 2.75 Å, 6 Ga at 2.78 Å and 6 Zr at 3.35 Å", "Ga": "5 Zr (2 at 2.77, 1 at 2.82 and 2 at 3.01 Å), 4 Ti at 2.78 Å and 2 Ga at 3.17 Å"}, "lowest_mixture_of_other_formulas": [{"formula": "ZrTiGa", "space_group": "P4/nmm", "share_of_atoms": 0.75, "formation_energy_eV_per_atom": -0.535, "structure_is_from": "Alexandria"}, {"formula": "ZrGa", "space_group": "I4_1/amd", "share_of_atoms": 0.25, "formation_energy_eV_per_atom": -0.724, "structure_is_from": "the Materials Project"}], "energy_above_that_mixture_meV_per_atom": -8}, "measured": ["Measured at an unlisted temperature: a = 7.954 Å and c = 5.532 Å (Metallofizika 4, 105, 1982; COD 1523238). The relaxed volume is 1.4% smaller. In the measured cell, the relaxed fractional coordinates put every atom within 0.08 Å of its measured place.", "Measured: volume 18.94 Å³/atom (diffraction)."], "notes_on_the_results": {"notes": ["The relaxed crystal is itself among the listed phases, one from the Materials Project, and the Materials Project or the COD lists a sample in its space group.", "The magnetic order is undecided, since the lowest states are too close to rank with confidence."]}, "run_times": {"relaxation_and_ground_state": ["r²SCAN single point, 4 runs (16 atoms): from 13 s (175 k-points, light settings) to 37 s (175 k-points, spin-polarised, light settings) on 4 vCPUs (AMD EPYC), summing to 90 s.", "r²SCAN single point, 13 runs (spin-polarised): from 8 s (16 atoms, 200 k-points, light settings) to 2.7 min (32 atoms, 240 k-points) on 16 vCPUs (AMD EPYC), summing to 10 min.", "r²SCAN relaxation, 3 runs (spin-polarised): from 14 s (16 atoms, 175 k-points, 5 steps) to 2.9 min (32 atoms, 240 k-points, 4 steps) on 16 vCPUs (AMD EPYC), summing to 4.7 min.", "r²SCAN single point, 4 runs (spin-polarised, light settings): from 29 s (16 atoms, 175 k-points) to 1.9 min (32 atoms, 126 k-points) on 16 vCPUs (AMD EPYC), summing to 4.9 min.", "r²SCAN single point (16 atoms, 175 k-points, spin-polarised, light settings): 2.7 min on 4 vCPUs (AMD EPYC).", "r²SCAN single point with band energies (16 atoms, 480 k-points, bands at 96 k-points, spin-polarised): 35 s on 16 vCPUs (AMD EPYC).", "Together these used 5.7 vCPU-hours."]}}